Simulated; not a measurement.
{"formula": "WRh6Zn5", "space_group": "Cmmm", "property": "electric field gradients and quadrupole couplings", "method": {"name": "r²SCAN", "program": "dft", "known_error": "In our tests on 74 crystals, 83 quadrupole couplings of various elements lay typically 10% from the measured ones, and within 25% four times in five, though small ones can be far off."}, "notes": ["The gradients are for atoms at rest. Vzz is the tensor's principal value of largest size. A coupling is the size of eQVzz/h, for the isotope's tabulated quadrupole moment Q (Stone, IAEA, INDC(NDS)-0833, 2021). A site's number counts its element's sites in the structure's order.", "Spin–orbit coupling is left out, which can move the gradients at and beside W. In our tests it moved some heavy elements' by next to nothing, and Bi's in Bi₂Se₃ by over half.", "We haven't compared a gradient at W with measurement, so the known error doesn't cover it."], "caution": "Some of these results are doubtful; see the notes after them.", "structure": {"cell": {"a": 4.265, "b": 12.739, "c": 6.002}, "sites": [["W", "2a", 0, 0, 0], ["Rh", "4l", 0, 0.5, 0.2483], ["Rh", "8n", 0, 0.1641, 0.2504], ["Zn", "2d", 0, 0, 0.5], ["Zn", "4i", 0, 0.3305, 0], ["Zn", "4j", 0, 0.333, 0.5]], "relaxed_in": "r²SCAN", "starting_structure": "a guess, made by putting other elements into another crystal's structure, and relaxing or resizing it with learned potentials"}, "values": {"sites": {"W": {"Vzz_1e21_V_per_m2": -1.36, "asymmetry": 0.72}, "Rh1": {"Vzz_1e21_V_per_m2": -4.22, "asymmetry": 0.56}, "Rh2": {"Vzz_1e21_V_per_m2": 5.39, "asymmetry": 0.14}, "Zn1": {"Vzz_1e21_V_per_m2": 1.52, "asymmetry": 0.83, "Vzz_axis": "along a", "isotope": "67Zn", "quadrupole_coupling_size_MHz": 4.49, "highest_NQR_line_MHz": 1.22}, "Zn2": {"Vzz_1e21_V_per_m2": -0.12, "asymmetry": 1.0, "isotope": "67Zn", "quadrupole_coupling_size_MHz": 0.35, "highest_NQR_line_MHz": 0.093}, "Zn3": {"Vzz_1e21_V_per_m2": -0.63, "asymmetry": 0.29, "Vzz_axis": "along a", "isotope": "67Zn", "quadrupole_coupling_size_MHz": 1.87, "highest_NQR_line_MHz": 0.552}}}, "ground_state": {"method": "r²SCAN", "program": "dft", "energy_above_hull_meV_per_atom": 0, "magnetic_order": "none"}, "notes_on_the_results": {"notes": ["At Zn2, a coarser mesh of k-points changes the gradient by 33%.", "At Zn3, a coarser mesh of k-points changes the gradient by 6%.", "At W, Rh1 and Rh2, a coarser mesh of k-points may change the gradient by up to a quarter, or by 0.04 × 10²¹ V/m² where it is small.", "Where the asymmetry is near 1, Vzz's sign and axis say little."]}, "run_times": {"this_property": ["r²SCAN single point with electric field gradients (12 atoms, 1,152 k-points): 27 s on 16 vCPUs (AMD EPYC).", "r²SCAN single point with electric field gradients (12 atoms, 540 k-points): 37 s on 4 vCPUs (AMD EPYC).", "Together these used 9.7 vCPU-minutes."]}}